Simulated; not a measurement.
{"formula": "KAsBr4", "space_group": "C2/c", "property": "spin–orbit splittings at the band edges", "method": {"name": "r²SCAN with spin–orbit coupling", "program": "dft", "known_error": "In our tests on 11 semiconductors with no atom heavier than tellurium, r²SCAN's split-off energies were typically 5% under the measured ones (in Carrier and Wei, arXiv:cond-mat/0403409), while its gaps are usually too narrow, and its spin splittings have had only one test against measurement (Sakano et al., arXiv:1205.3005)."}, "notes": ["The bands, and so the gap, were made self-consistent with spin–orbit coupling, with no atom moved.", "The crystal has an inversion, which with time reversal keeps every level twofold, so no band's spins are split.", "Coordinates of k are in the reciprocal axes of the conventional cell.", "The remaining notes are on the crystal's structure and ground state.", "The gap of a halide in r²SCAN+rVV10 is typically 25 to 35% too narrow, by our tests."], "caution": "The crystal's structure or ground state is in some doubt; see the notes after the results.", "structure": {"cell": {"a": 9.183, "b": 14.693, "c": 6.763, "beta": 122.26}, "sites": [["K", "4e", 0, 0.1131, 0.25], ["As", "4e", 0, 0.5845, 0.25], ["Br", "8f", 0.1539, 0.2994, 0.6775], ["Br", "8f", 0.2325, 0.4438, 0.2027]], "relaxed_in": "r²SCAN+rVV10", "starting_structure": "a calculated one from the Alexandria database"}, "values": {"r²SCAN_gap_without_the_coupling_eV": 3.02, "r²SCAN_gap_with_the_coupling_eV": 2.96, "valence_top_at": "near k = (0.13, 1, 0.1)", "conduction_bottom_at": "near k = (0.19, 1, 0.14)", "valence_spin_splitting_meV": 0, "valence_spin_splitting_coefficient_α_eV_Å": 0, "conduction_spin_splitting_meV": 0, "conduction_spin_splitting_coefficient_α_eV_Å": 0}, "ground_state": {"method": "r²SCAN+rVV10", "program": "dft", "energy_above_hull_meV_per_atom": 33, "magnetic_order": "none"}, "notes_on_the_results": {"notes": ["Without the coupling, neither edge is a threefold level that lies clear of the other bands, so no split-off energy is given.", "The remaining notes are on the crystal's structure and ground state.", "The crystal's strongest bonds, judged by their lengths, formed layers before its relaxation, and now form a three-dimensional network."]}, "run_times": {"this_property": ["r²SCAN single point, 2 runs (12 atoms): 10 s (36 k-points) and 21 s (105 k-points) on 4 vCPUs (Intel Xeon).", "r²SCAN single point with band energies, 2 runs (12 atoms, 36 k-points): 5 s (bands at 39 k-points) and 7 s (bands at 79 k-points) on 16 vCPUs (AMD EPYC).", "r²SCAN single point with band energies, 2 runs (12 atoms, 36 k-points, bands at 17 k-points): 17 to 18 s each on 4 vCPUs (Intel Xeon).", "r²SCAN+SOC single point with band energies (12 atoms, 36 k-points, with a search for the band edges over many further k-points): 12 s on 16 vCPUs (Intel Xeon).", "Together these used 11 vCPU-minutes."]}}